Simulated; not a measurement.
{"formula": "FeVO4", "space_group": "Cmcm", "property": "band gap", "method": {"name": "HSE06, without phonons or spin–orbit coupling", "program": "dft", "known_error": "In our tests on 44 magnetic insulators of 3d metals, HSE06 missed the measured gap, mostly an edge of absorption, by 0.7 eV on average, and was usually too wide."}, "notes": ["Whether the gap is direct is judged in the zone of the magnetic cell, which is twice as large as the crystal's primitive cell and folds its bands.", "Excitations within a partly filled d shell can absorb light far below this gap.", "The remaining notes are on the crystal's structure and ground state.", "r²SCAN+U can choose the wrong magnetic order, or give one to a crystal that really has none."], "structure": {"cell": {"a": 5.606, "b": 8.256, "c": 6.191}, "sites": [["Fe", "4a", 0, 0, 0], ["V", "4c", 0, 0.3573, 0.25], ["O", "8f", 0, 0.2382, 0.0341], ["O", "8g", 0.2363, 0.977, 0.25]], "relaxed_in": "r²SCAN+U (U = 2.5 eV on Fe and 1 eV on V)", "starting_structure": "a measured one from the Crystallography Open Database"}, "values": {"band_gap_eV": 3.36, "gap_type": "direct", "least_direct_gap_eV": 3.36, "sizes_of_the_largest_moments_within_atomic_spheres_μB": {"Fe": 4.04}}, "measured": ["Measured on FeVO4 (phase I, P-1): band gap 2.1 eV.", "Measured on FeVO4 (P-1): optical gap 2.1 eV.", "Measured on FeVO4 (P-1): ordered moment 4.51 μB (for Fe, the largest of three sites, along the ellipse's major axis, at 2 K, by neutron diffraction)."], "ground_state": {"method": "r²SCAN+U", "program": "dft", "energy_above_hull_meV_per_atom": 4, "band_gap_eV": 2.42, "magnetic_order": "antiferromagnetic"}, "run_times": {"this_property": ["HSE06 single point with band energies (24 atoms, 36 k-points, bands at 4 k-points, spin-polarised): 3.4 min on 16 vCPUs (AMD EPYC)."]}}